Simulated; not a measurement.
{"material": "amorphous SiO₂/largely crystalline HfO₂ with an oxide layer of 75% Nb and 25% Ge", "family": "dipole layers between amorphous silica and largely crystalline hafnia", "design": {"dopant": "Ge", "codopant": "Nb", "share": 75}, "added_cations_1e14_per_cm2": {"Ge": 1.81, "Nb": 5.44}, "method": "Learned potentials made this structure. NEP89 quenched the two films, and PET-MAD relaxed them, and then, with every mass set to 25 u, melted the middle of the stack at 5000 K, held it at 3200 K for 4.5 ps, cooled it to 1400 K in 9 ps and then to 100 K, and relaxed it. r²SCAN at 500 eV (PAW, Γ point, dipole correction) then relaxed it for up to 12 steps, towards 0.12 eV/Å. Atoms tagged 0 stayed where the potentials put them, and those tagged 2 moved as one body. The undoped stacks' and crystalline oxides' values were calculated beforehand in the DFT code, with the same PAW files. A threshold shift is the vacuum step of a blank, which is the same stack with a layer of HfO₂, less this stack's.", "check_against_measurements": "This method missed its check: for six elements, differences between mean shifts were 0.32 V off, where 0.25 was allowed and predicting no change gives 0.44. That supports a large change's direction, and not its size. The other quantities are unchecked. No measured shift was compared for Ge. No measured shift was compared for Nb.", "limits": "There is no silicon channel, gate metal or fixed charge, and the layer was put at the interface by hand. The potentials have no explicit long-range electrostatics. PET-MAD's energies favour large dipoles more than r²SCAN's do, so it probably exaggerates differences between layers. The slab's free faces can set its gap. The melt's height is fixed by an assumed volume for each oxide, which the added thickness mostly repeats.", "note": "This is one small glass. Its step scatters from glass to glass by 0.6 to 1.2 V, depending on the layer, so only the mean of many is a prediction. A state's shares are as the DFT code divides it among the atoms, and another division would give other shares.", "zero_of_the_shifts": "The blank only adds HfO₂ to HfO₂, which should shift nothing, yet its vacuum step lies 0.26 ± 0.05 V from that of the stack with no layer, for an unknown cause. So the zero of these shifts is unsure by about that much, and those from the blank were mostly more negative than the measured ones. This layer's mean shift is negative from the blank and positive from the stack with no layer, so the calculation doesn't show which way it moves a threshold.", "threshold_shift_of_all_cells_V": {"mean": -0.16, "standard_error": 0.061, "cells": 126, "mean_from_the_stack_with_no_layer": 0.1}, "r2SCAN": {"vacuum_step_hafnia_less_silica_eV": -0.376, "slab_gap_eV": 2.478, "highest_filled_state_shares": {"Si": 0.0, "O": 0.94, "Hf": 0.06, "Nb": 0.0, "Ge": 0.0}, "lowest_empty_state_shares": {"Si": 0.02, "O": 0.32, "Hf": 0.0, "Nb": 0.65, "Ge": 0.0}, "threshold_shift_V": -0.785, "largest_force_left_eV_per_angstrom": 0.075, "dopants": {"Ge": {"effective_coordination_number": 4.22, "oxygen_bond_angstrom": 1.772, "share_of_its_oxygens_on_Si": 0.44, "share_of_its_oxygens_on_Hf": 0.44}, "Nb": {"effective_coordination_number": 4.67, "oxygen_bond_angstrom": 1.919, "share_of_its_oxygens_on_Si": 0.35, "share_of_its_oxygens_on_Hf": 0.35}}, "Si_O_Si_bridges": 41, "oxygens_on_one_Si": 14, "O_O_bonds": 0}, "structure_from_the_learned_potentials": {"cell_angstrom": [10.5, 10.5, 30.0], "elements": "Si Si O O Si O Si O Si Si O O O O O O Si O O Si O O Si O O O O O Si O O O O Si O O Si Si O O Si O Si Si O O Si Si O O O O O O Si O O O O O O O Si O O Si O Si Si O O Si O O O O O O Hf O Hf O O O Hf O O O O O O O Hf O O Hf O O O Hf O Hf Hf Hf Hf O Hf O Hf Hf O Hf O O O O O Hf O O Hf Hf O O Hf Hf O O O O O O O O O Hf Hf O O O Hf O Hf Hf O O O O O O O Nb Ge O Nb Nb Nb O O O O O O O O O Nb Ge O O Nb", "tags": "010100001110000111011110010011111110011000011100010101100011100111101110222111122111211111221222111121221221211221212112212121111211122211211112111111111111111111111111111", "positions_angstrom": [[4.026, 0.804, 6.172], [7.542, 4.802, 11.057], [7.85, 9.579, 5.326], [7.552, 6.124, 10.102], [6.425, 9.243, 6.084], [7.815, 1.216, 8.54], [9.622, 6.257, 6.001], [5.628, 2.714, 8.819], [4.542, 7.812, 10.963], [2.911, 2.122, 10.858], [1.042, 4.611, 12.343], [0.784, 2.546, 5.481], [5.471, 4.987, 5.532], [0.204, 5.222, 5.301], [9.85, 6.064, 7.62], [5.394, 7.613, 9.558], [6.93, 2.094, 9.585], [1.982, 9.502, 9.013], [6.724, 6.075, 7.593], [6.266, 6.327, 9.129], [0.035, 4.476, 9.842], [3.494, 3.495, 10.239], [10.299, 4.187, 11.421], [9.876, 7.841, 5.654], [8.093, 5.905, 5.492], [5.126, 9.229, 11.501], [2.8, 4.302, 5.42], [1.184, 4.244, 7.494], [5.1, 5.295, 12.922], [6.525, 0.995, 10.7], [1.54, 6.535, 8.856], [1.939, 1.634, 9.658], [1.954, 2.152, 12.189], [4.58, 3.898, 9.106], [5.354, 5.129, 9.734], [3.598, 0.368, 7.706], [8.024, 10.09, 8.45], [1.707, 8.008, 9.622], [4.776, 6.647, 12.074], [4.524, 2.376, 6.016], [1.084, 0.961, 5.784], [5.212, 10.276, 5.7], [9.383, 9.387, 5.896], [9.64, 9.11, 10.899], [8.992, 5.121, 11.831], [2.484, 2.413, 15.081], [1.238, 4.073, 5.882], [2.177, 0.593, 8.494], [4.113, 4.438, 7.673], [5.759, 0.676, 13.124], [6.049, 7.687, 5.685], [2.958, 7.809, 10.651], [2.629, 0.649, 5.304], [8.396, 9.442, 9.887], [6.685, 1.008, 14.398], [6.734, 9.429, 7.686], [9.28, 9.691, 7.501], [1.032, 0.646, 7.372], [7.678, 3.404, 10.221], [2.166, 5.439, 14.748], [3.165, 7.956, 14.404], [10.432, 10.447, 5.203], [4.257, 4.004, 6.116], [0.239, 8.11, 10.289], [6.416, 4.638, 12.195], [1.842, 7.047, 14.576], [9.384, 7.828, 15.219], [0.467, 5.274, 8.514], [5.384, 0.308, 11.619], [9.072, 8.274, 12.153], [4.017, 1.025, 11.149], [6.55, 6.152, 5.999], [5.447, 9.893, 23.985], [7.913, 8.473, 22.643], [2.897, 10.016, 24.098], [7.692, 2.287, 14.07], [0.646, 7.141, 13.52], [0.169, 1.272, 22.092], [2.292, 6.677, 18.253], [10.42, 10.044, 24.141], [9.749, 1.47, 23.788], [5.367, 5.003, 22.074], [1.127, 6.734, 20.244], [4.102, 3.112, 20.162], [9.516, 4.807, 23.656], [1.333, 4.98, 18.222], [1.505, 1.676, 17.585], [7.666, 3.888, 16.498], [10.385, 0.019, 11.261], [0.156, 4.925, 21.939], [3.008, 6.674, 24.026], [7.937, 4.622, 22.472], [5.316, 1.531, 19.995], [0.512, 3.133, 23.935], [8.382, 6.499, 24.116], [6.668, 10.078, 22.415], [1.378, 10.138, 20.386], [6.936, 0.075, 20.509], [7.164, 1.412, 18.292], [5.102, 4.783, 20.103], [5.477, 1.417, 22.18], [7.512, 6.797, 18.782], [4.152, 8.356, 23.537], [1.842, 3.129, 22.409], [7.32, 8.382, 15.561], [2.665, 8.383, 22.122], [1.553, 10.079, 22.492], [4.349, 3.671, 16.638], [4.204, 1.17, 23.789], [0.716, 1.414, 19.426], [9.673, 2.837, 19.218], [9.574, 8.148, 23.693], [0.322, 6.559, 23.997], [6.617, 6.42, 20.505], [2.742, 4.921, 22.182], [8.554, 8.86, 17.212], [5.73, 1.86, 24.797], [7.812, 3.333, 18.552], [9.747, 10.481, 19.16], [8.599, 3.079, 24.497], [6.878, 6.448, 22.599], [0.187, 4.669, 19.777], [7.988, 0.989, 23.068], [3.822, 6.522, 16.821], [4.271, 5.057, 23.691], [5.392, 5.402, 16.436], [8.877, 5.28, 18.996], [5.337, 8.375, 21.823], [3.242, 8.642, 18.122], [3.428, 3.134, 23.86], [0.138, 8.35, 22.061], [6.665, 3.227, 20.165], [9.031, 5.15, 14.393], [5.5, 6.886, 23.973], [2.682, 1.265, 22.268], [1.635, 6.583, 22.428], [7.821, 10.084, 18.795], [8.634, 8.198, 19.814], [5.96, 4.412, 24.477], [3.115, 0.033, 15.919], [4.614, 8.507, 19.836], [4.449, 1.312, 18.101], [0.052, 8.617, 19.974], [6.789, 2.926, 23.558], [5.443, 5.513, 14.468], [1.43, 7.59, 16.086], [4.25, 10.335, 20.246], [9.865, 2.652, 11.74], [9.555, 2.078, 16.365], [5.609, 1.504, 15.51], [3.841, 6.447, 19.63], [3.585, 8.761, 16.175], [0.304, 1.298, 12.347], [1.376, 3.07, 20.395], [9.177, 6.897, 13.49], [2.102, 3.862, 13.797], [8.794, 3.424, 15.099], [6.944, 6.747, 16.755], [0.351, 10.132, 16.269], [0.414, 7.887, 18.146], [0.272, 3.201, 14.58], [6.196, 4.984, 18.367], [6.25, 8.598, 18.73], [5.361, 8.884, 15.934], [7.408, 7.33, 13.857], [0.363, 0.68, 13.936], [4.04, 1.853, 16.454], [10.31, 8.525, 16.594], [7.538, 10.263, 14.879], [3.816, 4.224, 12.967], [0.722, 1.428, 15.792]]}, "structure_after_r2SCAN": {"cell_angstrom": [10.5, 10.5, 30.0], "elements": "Si Si O O Si O Si O Si Si O O O O O O Si O O Si O O Si O O O O O Si O O O O Si O O Si Si O O Si O Si Si O O Si Si O O O O O O Si O O O O O O O Si O O Si O Si Si O O Si O O O O O O Hf O Hf O O O Hf O O O O O O O Hf O O Hf O O O Hf O Hf Hf Hf Hf O Hf O Hf Hf O Hf O O O O O Hf O O Hf Hf O O Hf Hf O O O O O O O O O Hf Hf O O O Hf O Hf Hf O O O O O O O Nb Ge O Nb Nb Nb O O O O O O O O O Nb Ge O O Nb", "tags": "010100001110000111011110010011111110011000011100010101100011100111101110222111122111211111221222111121221221211221212112212121111211122211211112111111111111111111111111111", "positions_angstrom": [[4.026, 0.804, 6.172], [7.523, 4.802, 11.094], [7.85, 9.579, 5.326], [7.566, 6.092, 10.094], [6.425, 9.243, 6.084], [7.815, 1.216, 8.54], [9.622, 6.257, 6.001], [5.628, 2.714, 8.819], [4.59, 7.902, 10.968], [2.897, 2.169, 10.84], [1.018, 4.776, 12.304], [0.784, 2.546, 5.481], [5.471, 4.987, 5.532], [0.204, 5.222, 5.301], [9.85, 6.064, 7.62], [5.473, 7.669, 9.589], [6.927, 2.093, 9.587], [1.97, 9.51, 9.012], [6.724, 6.075, 7.593], [6.285, 6.346, 9.139], [0.018, 4.495, 9.838], [3.496, 3.533, 10.23], [10.275, 4.244, 11.424], [9.876, 7.841, 5.654], [8.093, 5.905, 5.492], [5.134, 9.317, 11.553], [2.8, 4.302, 5.42], [1.184, 4.244, 7.494], [5.115, 5.453, 12.977], [6.524, 0.985, 10.685], [1.524, 6.549, 8.87], [1.936, 1.655, 9.64], [1.979, 2.267, 12.181], [4.593, 3.916, 9.106], [5.33, 5.174, 9.725], [3.598, 0.368, 7.706], [8.024, 10.09, 8.45], [1.72, 8.018, 9.639], [4.817, 6.787, 12.112], [4.524, 2.376, 6.016], [1.084, 0.961, 5.784], [5.212, 10.276, 5.7], [9.383, 9.387, 5.896], [9.677, 9.171, 10.92], [8.946, 5.073, 11.866], [2.447, 2.8, 15.113], [1.238, 4.073, 5.882], [2.177, 0.593, 8.494], [4.113, 4.438, 7.673], [5.707, 0.929, 13.108], [6.049, 7.687, 5.685], [3.016, 7.844, 10.613], [2.629, 0.649, 5.304], [8.454, 9.495, 9.886], [6.594, 1.387, 14.38], [6.734, 9.429, 7.686], [9.28, 9.691, 7.501], [1.032, 0.646, 7.372], [7.632, 3.393, 10.27], [2.138, 5.79, 14.761], [3.039, 8.366, 14.494], [10.432, 10.447, 5.203], [4.257, 4.004, 6.116], [0.281, 8.144, 10.366], [6.373, 4.725, 12.222], [1.762, 7.4, 14.696], [9.297, 8.261, 15.313], [0.467, 5.274, 8.514], [5.364, 0.401, 11.639], [8.991, 8.383, 12.141], [3.995, 1.06, 11.107], [6.55, 6.152, 5.999], [5.245, 10.496, 24.058], [7.71, 9.077, 22.716], [2.695, 10.62, 24.171], [7.58, 2.682, 14.073], [0.564, 7.477, 13.64], [-0.04, 1.878, 22.166], [2.158, 7.198, 18.335], [10.218, 10.648, 24.214], [9.546, 2.074, 23.862], [5.17, 5.603, 22.137], [0.993, 7.308, 20.323], [3.946, 3.674, 20.163], [9.313, 5.411, 23.729], [1.195, 5.515, 18.31], [1.376, 2.178, 17.625], [7.657, 4.291, 16.551], [10.451, 0.046, 11.346], [-0.042, 5.52, 22.003], [2.806, 7.278, 24.099], [7.734, 5.225, 22.545], [5.149, 2.086, 20.061], [0.31, 3.736, 24.008], [8.179, 7.103, 24.189], [6.466, 10.682, 22.488], [1.204, 10.733, 20.46], [6.795, 0.64, 20.57], [7.04, 1.979, 18.355], [4.968, 5.331, 20.169], [5.274, 2.021, 22.253], [7.384, 7.361, 18.836], [3.95, 8.96, 23.61], [1.639, 3.732, 22.482], [7.224, 8.834, 15.629], [2.462, 8.987, 22.196], [1.351, 10.683, 22.565], [4.276, 4.096, 16.667], [4.001, 1.774, 23.862], [0.56, 1.982, 19.466], [9.538, 3.407, 19.247], [9.372, 8.752, 23.766], [0.119, 7.163, 24.07], [6.443, 7.014, 20.535], [2.54, 5.525, 22.255], [8.437, 9.324, 17.29], [5.527, 2.464, 24.87], [7.661, 3.892, 18.646], [9.604, 11.037, 19.195], [8.397, 3.683, 24.57], [6.676, 7.052, 22.672], [0.029, 5.237, 19.856], [7.785, 1.593, 23.14], [3.717, 6.99, 16.876], [4.069, 5.661, 23.764], [5.264, 5.856, 16.485], [8.73, 5.845, 19.064], [5.165, 8.932, 21.904], [3.152, 9.145, 18.159], [3.226, 3.738, 23.933], [-0.062, 8.94, 22.128], [6.516, 3.774, 20.272], [9.005, 5.495, 14.431], [5.298, 7.49, 24.046], [2.48, 1.869, 22.341], [1.433, 7.187, 22.501], [7.675, 10.648, 18.858], [8.494, 8.759, 19.879], [5.758, 5.016, 24.55], [2.979, 0.489, 15.962], [4.514, 9.038, 19.9], [4.362, 1.763, 18.143], [-0.099, 9.191, 20.048], [6.587, 3.53, 23.631], [5.452, 5.741, 14.513], [1.31, 7.92, 16.202], [4.125, 10.863, 20.331], [9.914, 2.693, 11.729], [9.458, 2.37, 16.321], [5.504, 1.888, 15.475], [3.717, 6.994, 19.699], [3.49, 9.221, 16.227], [0.372, 1.384, 12.368], [1.201, 3.635, 20.463], [9.104, 7.238, 13.66], [2.057, 4.201, 13.817], [8.72, 3.74, 15.148], [6.791, 7.228, 16.82], [0.318, 10.532, 16.379], [0.312, 8.41, 18.248], [0.222, 3.524, 14.605], [6.064, 5.465, 18.406], [6.123, 9.163, 18.763], [5.261, 9.362, 15.971], [7.324, 7.717, 13.987], [0.403, 0.926, 14.006], [3.983, 2.28, 16.482], [10.199, 8.963, 16.686], [7.486, 10.684, 14.9], [3.792, 4.442, 13.024], [0.702, 1.798, 15.819]]}, "run_times": ["melt and quench of 2 cells with the learned potential PET-MAD, 64 runs (171 atoms): 3,231 to 6,951 s each on 4 vCPUs (AMD EPYC).", "r²SCAN relaxation, 127 runs (171 atoms): 97 to 907 s each on 16 vCPUs (AMD EPYC, Intel Xeon).", "HSE06 single point, 4 runs (171 atoms): 388 to 1,281 s each on 16 vCPUs (AMD EPYC, Intel Xeon)."]}